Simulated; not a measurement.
{"formula": "Ba4PtAu", "space_group": "C2/c", "property": "orbital make-up of the electronic states", "method": {"name": "r²SCAN+rVV10, with Löwdin's projections of the states", "program": "our DFT code", "known_error": "In our tests on 61 crystals, our DFT code and VASP agreed within 0.05 eV on a centre and 1 point on a share nine times in ten, but another choice of orbitals often changes a share by 10 to 60% of itself, and typically moves a centre by 0.1 eV, or by 0.3 for an early metal's d and 0.7 for a metal's p."}, "notes": ["Our DFT code projects the states on free atoms' orbitals, made orthogonal by Löwdin's method, and our own script averages over energy, so counts and shares are approximate.", "A shell's centre is the mean energy of the middle 80% of its filled states, over all its element's atoms, and its marks are the means around their 10% and 90% points. Its count includes its share of the bonds, so a formally empty shell has one too.", "Energies are from the Fermi level, and states are counted down to −12 eV, or −17 for Ba 5p. A shell may have gaps between its marks, so its centre is a mean and needn't be a level. Weight in a distant band can pull a mark far out, and the centre too.", "Densities of states are of both spins, and are converged to about 5%, except beside narrow peaks and in dips. Those at the Fermi level are averaged over about 0.1 eV, so beside a steep edge they take in its tail.", "The rest of the states lies in shells that aren't named, such as most elements' outer s, or in no orbital, as between the atoms. Most metals' empty p shells aren't projected on, so their neighbours' counts and shares take in part of that weight.", "The empty d shell of Ba is projected on for the shares, and not for the counts.", "The d shell of Ba is wide enough to take in part of the neighbours' states, so its weight at the Fermi level can be too high.", "These states are calculated without spin–orbit coupling, which would split Au 5d, Ba 5p and Pt 5d."], "values": {"filled_shells": {"Ba 5p": {"electrons_per_atom": 6.0, "centre_eV": -14.32, "lower_mark_eV": -14.6, "upper_mark_eV": -14.0}, "Pt 5d": {"electrons_per_atom": 9.5, "centre_eV": -3.03, "lower_mark_eV": -3.2, "upper_mark_eV": -2.9}, "Au 5d": {"electrons_per_atom": 9.8, "centre_eV": -4.87, "lower_mark_eV": -5.0, "upper_mark_eV": -4.8}}, "states_at_the_fermi_level_per_eV_per_atom": 0.74, "mean_states_per_eV_per_atom_in_ranges_from_the_fermi_level": {"−1.5 to 0 eV": 0.55, "−0.3 to 0 eV": 0.76, "0 to 0.3 eV": 0.75, "0 to 1.5 eV": 1.33}, "shares_at_the_fermi_level_percent": {"Ba 5d": 67, "Pt 5d": 1, "the rest": 31}, "states_at_the_fermi_level_per_eV_per_atom_of_its_element": {"Ba 5d": 0.74, "Pt 5d": 0.052, "Au 5d": 0.019}}, "structure": {"cell": {"a": 9.325, "b": 18.365, "c": 7.915, "beta": 125.81}, "sites": [["Ba", "8f", 0.2392, 0.1822, 0.2489], ["Ba", "8f", 0.2375, 0.053, 0.7379], ["Pt", "4e", 0, 0.0684, 0.25], ["Au", "4e", 0, 0.5688, 0.25]], "relaxed_in": "r²SCAN+rVV10", "starting_structure": "a calculated one from the Alexandria database"}, "ground_state": {"method": "r²SCAN+rVV10", "program": "our DFT code", "energy_above_hull_meV_per_atom": 33, "magnetic_order": "none"}, "notes_on_the_results": {"notes": ["Within 1.5 eV of the Fermi level the density of states, per eV and atom and averaged over about 0.1 eV, is highest (2.02) at +1.00 eV. Within 1.5 eV of the Fermi level it is lowest (0.11) at the lower end of that range."]}, "run_times": {"this_property": ["Our DFT code, r²SCAN+rVV10 single point with density of states, 2 runs (12 atoms, 5×5×5 k-mesh, 10×10×10 k-mesh for the density of states): 1.8 to 1.9 min each on 16 vCPUs (AMD EPYC).", "Of these, the runs added for the analysis of the shells (methods run: r²SCAN+rVV10) used 28 vCPU-minutes.", "Of these, the runs added for the analysis of the Fermi level (methods run: r²SCAN+rVV10) used 30 vCPU-minutes.", "A calculation may also rest on runs that weren't added for it."]}}